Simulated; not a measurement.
{"formula": "SrLaFeSnO6", "space_group": "Pc", "property": "refractive index and optical absorption", "method": {"name": "r²SCAN+U by independent particles, moved to HSE06's gap, without excitons, local fields, phonons or spin–orbit coupling", "program": "dft", "known_error": "We have no test on magnets, and in our tests on 54 other crystals with direct gaps over 1.2 eV, it missed the refractive index measured below the gap by 3% on average."}, "notes": ["In a magnet one shift for all transitions is crude, and those within an ion's own shell, which colour many such crystals, are missing. r²SCAN+U misplaces the f levels of La, so the transitions from or to them are unreliable.", "The onsets share the error of HSE06's gap. In our tests on 44 magnetic insulators of 3d metals, HSE06 missed the measured gap, mostly an edge of absorption, by 0.7 eV on average, and was usually too wide.", "The remaining notes are on the crystal's structure and ground state.", "In our tests on oxides, the gap in r²SCAN with a U missed measured ones by 0.5 eV on average, and was about as often too wide as too narrow.", "r²SCAN+U can choose the wrong magnetic order, or give one to a crystal that really has none."], "values": {"refractive_index_at_long_wavelengths": 2.07, "electronic_permittivity": 4.27, "refractive_index_at_589_nm": 2.12, "refractive_index_at_589_nm_by_polarisation": {"perpendicular to the ab plane": 2.11, "along b": 2.13, "along a": 2.13}, "birefringence_at_long_wavelengths": 0.018, "birefringence_at_589_nm": 0.019, "abbe_number": 25, "onset_of_direct_absorption_at_1_per_μm_eV": 3.9, "onset_above_band_gap_eV": 0.1, "onset_of_direct_absorption_at_10_per_μm_eV": 4.48, "direct_absorption_at_589_nm_per_μm": 0, "efficiency_of_an_ideal_solar_cell_0.5_μm_thick_by_direct_absorption_percent": 0.1}, "structure": {"cell": {"a": 5.644, "b": 5.68, "c": 9.771, "beta": 125.16}, "sites": [["Sr", "2a", 0, 0.2231, 0], ["La", "2a", 0.4846, 0.2874, 0.4993], ["Fe", "2a", 0.2445, 0.2481, 0.7504], ["Sn", "2a", 0.7441, 0.2466, 0.2498], ["O", "2a", 0.0064, 0.4708, 0.7877], ["O", "2a", 0.0783, 0.0371, 0.292], ["O", "2a", 0.4264, 0.4731, 0.2117], ["O", "2a", 0.4906, 0.0421, 0.7078], ["O", "2a", 0.5586, 0.2707, 0.9974], ["O", "2a", 0.9128, 0.236, 0.5016]], "relaxed_in": "r²SCAN+U (U = 2.5 eV on Fe)", "starting_structure": "a calculated one from the Materials Project"}, "ground_state": {"method": "r²SCAN+U", "program": "dft", "energy_above_hull_meV_per_atom": 24, "magnetic_order": "antiferromagnetic"}, "notes_on_the_results": {"notes": ["Every transition is moved up by 1.01 eV, which makes the least direct gap 3.81 eV, as in HSE06. That is also its band gap, to within 0.02 eV.", "The transition across r²SCAN+U's least direct gap is weak: its Kane energy 2|p|²/m is 0.02 eV, as a mean over polarisations. That is summed over the 2 transitions within about 0.03 eV of the lowest. The first transition at that point whose mean Kane energy is 1 eV or more lies 2.45 eV higher.", "The polarisations' onsets lie close together: their spread, from where one reaches 1 per μm to where all do, is 0.08 eV.", "Up to 11 eV, the mean ε₂, smoothed, has peaks of 3.2 at 5.5 eV, 3.6 at 7.2 eV and 4.5 at 9.5 eV."]}, "run_times": {"this_property": ["HSE06 single point with band energies (40 atoms, 16 k-points, bands at 3 k-points, spin-polarised): 98 s on 32 vCPUs (AMD EPYC).", "r²SCAN+U single point with independent-particle optics, 2 runs (40 atoms, 96 k-points, spin-polarised): 3.5 min (1 k-point for the optics, 149 empty bands) and 1.8 h (201 empty bands) on 16 vCPUs (AMD EPYC).", "Together these used 31 vCPU-hours."]}}